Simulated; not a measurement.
{"formula": "Na4BaPd3F12", "space_group": "Im-3", "property": "electric field gradients and quadrupole couplings", "method": {"name": "r²SCAN", "program": "dft", "known_error": "In our tests on 74 crystals, 83 quadrupole couplings of various elements lay typically 10% from the measured ones, and within 25% four times in five, though small ones can be far off."}, "notes": ["The gradients are for atoms at rest. Vzz is the tensor's principal value of largest size. A coupling is the size of eQVzz/h, for the isotope's tabulated quadrupole moment Q (Stone, IAEA, INDC(NDS)-0833, 2021).", "The remaining notes are on the crystal's structure and ground state.", "In our tests on compounds of Rh, Ir, Pd, Pt or Au with oxygen or a halogen, the gap in r²SCAN was typically 30 to 50% narrower than HSE06's, which may itself be too wide."], "values": {"sites": {"Na": {"Vzz_1e21_V_per_m2": 0.37, "asymmetry": 0.0, "Vzz_axis": "along ⟨111⟩", "isotope": "23Na", "quadrupole_coupling_size_MHz": 0.921, "highest_NQR_line_MHz": 0.46}, "Ba": {"Vzz_1e21_V_per_m2": 0.0}, "Pd": {"Vzz_1e21_V_per_m2": null}, "F": {"Vzz_1e21_V_per_m2": 13.3, "asymmetry": 0.04}}}, "structure": {"cell": {"a": 8.165}, "sites": [["Na", "8c", 0.25, 0.25, 0.25], ["Ba", "2a", 0, 0, 0], ["Pd", "6b", 0, 0.5, 0.5], ["F", "24g", 0, 0.1582, 0.3137]], "relaxed_in": "r²SCAN", "starting_structure": "a calculated one from the Alexandria database"}, "ground_state": {"method": "r²SCAN", "program": "dft", "energy_above_hull_meV_per_atom": 12, "magnetic_order": "none"}, "notes_on_the_results": {"notes": ["In 10²¹ V/m², Vzz comes out as −32.9 (asymmetry 0.22) at Pd. That isn't given as a value, since it's what is left of large parts that cancel, on which our codes have disagreed.", "Among the atoms of Na, Vzz lies along 4 different directions."]}, "run_times": {"this_property": ["r²SCAN single point with electric field gradients (20 atoms, 6×6×6 k-mesh): 10 s on 4 vCPUs (Intel Xeon)."]}}